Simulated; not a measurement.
{"material": "amorphous Sb₁₆As₁₄Se₇₀", "nominal_atomic_percent": {"As": 14.0, "Sb": 16.0, "Se": 70.0}, "how_its_cells_were_made": "A learned potential (a NEP) cooled 6 melts of about 100 atoms (starting temperature 1200 K) at 0.7 K/ps, under 0.3 GPa, and another, PET-MAD, annealed them. VASP, in r²SCAN+rVV10 without spin, then relaxed each glass's atoms and volume at 0 K. The melts were cooled under a load, which was chosen to bring six trial glasses near their measured densities. So fast a quench leaves more disorder than a real glass has, and the composition may really crystallise or unmix.", "cell": "Number 3 of 6. One cell's values scatter about the glass's.", "atoms_in_the_cell": {"As": 14, "Sb": 16, "Se": 70}, "structure": {"method": "A learned potential's quench, last relaxed in r²SCAN+rVV10 by our DFT code.", "cubic_cell_side_angstrom": 14.377, "positions_angstrom": {"As": [[3.93, 5.08, 4.43], [9.12, 8.93, 2.65], [5.97, 10.22, 1.34], [10.18, 3.96, 12.32], [13.95, 1.02, 0.01], [3.84, 3.14, 13.76], [6.58, 5.31, 13.18], [8.93, 6.73, 5.64], [0.75, 10.9, 1.23], [10.89, 11.55, 4.1], [13.02, 3.91, 1.9], [0.55, 1.78, 10.76], [10.43, 8.39, 10.62], [1.82, 7.07, 5.64]], "Sb": [[13.59, 13.21, 6.49], [9.01, 10.73, 7.71], [3.23, 12.27, 3.62], [13.46, 5.75, 11.19], [5.25, 11.6, 9.01], [13.46, 9.33, 6.64], [12.35, 7.27, 3.39], [9.44, 1.23, 7.33], [5.65, 1.88, 8.83], [13.22, 10.02, 12.28], [8.69, 4.49, 8.8], [5.31, 2.41, 2.44], [5.14, 9.08, 12.57], [10.5, 13.7, 0.18], [6.4, 13.3, 5.8], [7.71, 14.19, 12.19]], "Se": [[4.8, 8.12, 1.73], [4.14, 12.94, 7.01], [11.84, 14.03, 9.59], [2.44, 11.77, 11.63], [11.52, 5.49, 13.67], [8.72, 7.09, 7.97], [0.94, 5.09, 9.5], [10.69, 12.37, 6.64], [5.67, 8.02, 9.13], [6.75, 7.21, 4.7], [12.65, 7.79, 9.8], [3.35, 8.85, 5.04], [5.4, 13.7, 3.34], [12.47, 2.95, 5.2], [8.9, 3.23, 1.45], [2.75, 8.69, 2.75], [6.6, 1.48, 6.35], [9.16, 13.13, 3.39], [9.73, 6.46, 0.5], [8.68, 2.12, 3.48], [3.98, 1.11, 0.62], [0.87, 11.24, 6.52], [10.83, 9.21, 12.87], [2.06, 0.61, 9.15], [12.22, 1.25, 7.92], [4.09, 13.45, 11.37], [8.49, 5.63, 11.55], [4.6, 4.63, 1.1], [5.94, 3.13, 12.42], [7.4, 10.53, 3.3], [1.84, 3.73, 11.22], [9.63, 12.49, 12.41], [3.2, 9.81, 10.56], [13.81, 12.87, 9.26], [0.18, 3.35, 0.13], [5.77, 12.49, 12.81], [2.64, 12.39, 1.04], [8.85, 1.89, 9.77], [6.1, 4.39, 8.51], [6.97, 9.26, 10.67], [1.0, 7.88, 7.72], [5.53, 9.57, 7.36], [14.33, 5.83, 2.56], [13.99, 2.38, 3.51], [9.94, 8.88, 5.06], [14.07, 8.13, 13.83], [9.58, 3.66, 6.47], [4.82, 6.52, 12.0], [10.76, 10.53, 9.58], [7.65, 12.75, 8.78], [1.21, 0.45, 5.91], [3.35, 5.54, 6.73], [12.81, 12.92, 3.79], [11.86, 1.19, 13.2], [1.24, 0.52, 12.69], [13.57, 4.71, 6.37], [7.43, 8.98, 14.31], [3.19, 2.41, 8.15], [9.71, 5.29, 2.51], [8.15, 0.51, 0.29], [10.6, 0.69, 3.62], [13.94, 9.2, 4.1], [1.53, 14.21, 3.67], [13.56, 11.95, 14.07], [6.33, 4.88, 4.53], [12.11, 6.48, 5.95], [10.86, 10.26, 1.78], [11.63, 4.01, 10.38], [3.5, 2.74, 4.3], [1.73, 9.24, 14.14]]}}, "density": {"method": "The volume that VASP's r²SCAN+rVV10 gave after the learned potential's quench.", "known_error": "It was about 4% under the measured density in 32 chalcogenide glasses and films.", "g_per_cm3": 4.76}, "thermal_conductivity": {"method": "Calculated by the harmonic theory of Allen and Feldman, in r²SCAN+rVV10 without spin, by our plane-wave PAW DFT code. That relaxed the cell's atoms again at its volume, to 0.003 eV/Å, and found its force constants by perturbation theory, at 300 eV and Γ. They were interpolated to 4×4×4 wavevectors. The long-ranged forces of the Born charges are left out in this cell, where the filled and empty levels at that k-point, which may be a defect's, lie within 0.5 eV, and the levels there are smeared by 0.05 eV. A mode's diffusivity sums its couplings to the others by the heat flux, and we gave that sum's delta function a Gaussian's standard deviation of 0.34 meV, which is four spacings of the lower half of the modes. The modes have Bose–Einstein statistics, and the structure is frozen at every temperature. Anharmonicity, the long free paths of sound waves, any electrons' heat and a film's interfaces are left out.", "known_error": "It usually reads low, and it failed its check on changes. For about 35 chalcogenide glasses and films at room temperature, it gave a median of about 0.75 of the measured value, and 0.6 to 1.15 for eight in ten. Most bulk selenides read about 0.7, as did Ge₂Sb₂Te₅, the best-measured film, while one laboratory's films and two Te-rich glasses mostly read high. It followed the changes among bulk Ge–Ga–Se glasses, but among like tellurides it did worse than assuming none. Other temperatures are unchecked, and many such glasses soften or crystallise below 600 K.", "at_300_k_w_per_m_k": 0.149, "along_x_y_and_z_at_300_k_w_per_m_k": [0.142, 0.165, 0.141], "by_temperature_w_per_m_k": {"100 K": 0.138, "150 K": 0.144, "200 K": 0.147, "250 K": 0.148, "300 K": 0.149, "400 K": 0.15, "500 K": 0.15, "600 K": 0.151}}, "run_times": ["r²SCAN+rVV10 relaxation, perturbation theory and Allen–Feldman sums in our DFT code (100 atoms): 902 s on 16 vCPUs (AMD EPYC)."]}